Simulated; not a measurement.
{"formula": "CsLa(SeO3)2", "space_group": "C2/c", "property": "orbital make-up of the electronic states", "method": {"name": "r²SCAN, with Löwdin's projections of the states", "program": "our DFT code", "known_error": "In our tests on 61 crystals, our DFT code and VASP agreed within 0.05 eV on a centre and 1 point on a share nine times in ten, but another choice of orbitals often changes a share by 10 to 60% of itself, and typically moves a centre by 0.1 eV, or by 0.3 for an early metal's d and 0.7 for a metal's p."}, "notes": ["Our DFT code projects the states on free atoms' orbitals, made orthogonal by Löwdin's method, and our own script averages over energy, so counts and shares are approximate.", "A shell's centre is the mean energy of the middle 80% of its filled states, over all its element's atoms, and its marks are the means around their 10% and 90% points. Its count includes its share of the bonds, so a formally empty shell has one too.", "What a shell has below the lowest energy that is counted, as in the 2s bands of N, O and F, is left out, so its count can be short.", "Energies are from the valence-band top, and states are counted down to −12 eV, or −17 for Cs 5p. A shell may have gaps between its marks, so its centre is a mean and needn't be a level. Weight in a distant band can pull a mark far out, and the centre too.", "The shares of the highest filled and the lowest empty state are means over any states that are degenerate with them. Those within 0.3 eV can differ, since a flatter band nearby can outweigh that state.", "The rest of the states lies in shells that aren't named, such as most elements' outer s, or in no orbital, as between the atoms. Most metals' empty p shells aren't projected on, so their neighbours' counts and shares take in part of that weight.", "The empty d shell of Cs isn't projected on, so the other atoms' shares take in part of that weight.", "The d shell of La is wide enough to take in part of the neighbours' states, so its weight in the filled states can be too high.", "The f shell of La is empty in the free atom, so its count is mixed in from other states, and its weight in the filled states depends much on the projection.", "r²SCAN puts the empty f levels of La too low, so their share of the lowest empty states can be too high.", "These states are calculated without spin–orbit coupling, which would split Cs 5p and Se 4p.", "The remaining notes are on the crystal's structure and ground state.", "The gap in r²SCAN is typically 20 to 30% too narrow, by our tests."], "structure": {"cell": {"a": 9.014, "b": 10.922, "c": 8.014, "beta": 109.08}, "sites": [["Cs", "4e", 0, 0.1625, 0.25], ["La", "4e", 0, 0.5607, 0.25], ["Se", "8f", 0.2067, 0.1191, 0.8025], ["O", "8f", 0.0967, 0.3909, 0.0694], ["O", "8f", 0.1788, 0.2681, 0.7444], ["O", "8f", 0.2282, 0.047, 0.6248]], "relaxed_in": "r²SCAN", "starting_structure": "a calculated one from the Alexandria database"}, "values": {"filled_shells": {"Cs 5p": {"electrons_per_atom": 6.0, "centre_eV": -6.23, "lower_mark_eV": -6.6, "upper_mark_eV": -4.9}, "La 5d": {"electrons_per_atom": 1.1, "centre_eV": -3.04, "lower_mark_eV": -6.3, "upper_mark_eV": -1.0}, "La 4f": {"electrons_per_atom": 0.2, "centre_eV": -1.92, "lower_mark_eV": -5.2, "upper_mark_eV": -0.6}, "Se 4p": {"electrons_per_atom": 2.1, "centre_eV": -4.57, "lower_mark_eV": -6.4, "upper_mark_eV": -1.2}, "O 2p": {"electrons_per_atom": 4.8, "centre_eV": -2.28, "lower_mark_eV": -5.4, "upper_mark_eV": -0.6}}, "shares_within_0.3_eV_of_the_valence_band_top_percent": {"O 2p": 72, "Se 4p": 12, "La 5d": 1, "La 4f": 1, "the rest": 14}, "shares_within_0.3_eV_of_the_conduction_band_bottom_percent": {"Se 4p": 36, "La 4f": 19, "O 2p": 17, "La 5d": 10, "the rest": 18}, "shares_of_the_highest_filled_state_percent": {"O 2p": 70, "Se 4p": 14, "the rest": 14}, "shares_of_the_lowest_empty_state_percent": {"Se 4p": 35, "La 5d": 17, "O 2p": 16, "La 4f": 12, "the rest": 20}}, "ground_state": {"method": "r²SCAN", "program": "our DFT code", "energy_above_hull_meV_per_atom": 0, "magnetic_order": "none"}, "notes_on_the_results": {"notes": ["The highest energy at which Cs 5p holds most of the states is −6.12 eV, and the next band begins 0.45 eV above that."]}, "run_times": {"this_property": ["Our DFT code, r²SCAN single point with density of states (20 atoms, 4×4×4 k-mesh, 648-point k-mesh for the density of states): 1.7 min on 16 vCPUs (Intel Xeon)."]}}